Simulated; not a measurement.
{"formula": "Zr2TiNb", "space_group": "Fm-3m", "property": "magnetic ground state among collinear orders", "method": {"name": "r²SCAN", "program": "dft", "known_error": "On metals with no moment on V to Ni or in an f shell in our tests, it told rightly whether a magnet has a net moment or is an antiferromagnet in 4 of 7, gave moments to 7 of 18 that have no magnetic order, and made weak magnets' moments several times too large. Its competing phases and elements may have used any of our builds. Put on one zero, their energies agreed within 0.13 meV per atom in nine of ten, but about one magnetic run in fifty ended in another state."}, "notes": ["The moments are spins alone, and a site's is that within a sphere whose radius is about 0.4 of its atom's shortest bond.", "The polarisation is averaged over about 0.1 eV.", "r²SCAN can give a metal moments that are too large, or that the real one lacks, and can choose the wrong order."], "caution": "Some of these results are doubtful; see the notes after them.", "values": {"magnetic_order": "ferrimagnetic", "kind_of_order_is_decided_in_this_method": true, "net_moment_μB_per_formula_unit": 0.75, "magnetisation_T": 0.1, "site_moments_μB": {"Zr": 0.17, "Ti": 1.42, "Nb": -1.23}, "spin_polarisation_at_fermi_level_percent": 24, "list_of_orders": [{"order": "the ground state's order (spins opposed in all of the Nb–Ti pairs at 3.47 Å)", "energy_meV_per_magnetic_atom": 0}, {"order": "spins opposed in 2/3 of the Nb–Ti pairs at 3.47 Å (0.7 μB on Nb)", "energy_meV_per_magnetic_atom": 114}, {"order": "spins opposed in half of the Nb–Ti pairs at 3.47 Å (1.0 μB on Ti and 0.4 μB on Nb)", "energy_meV_per_magnetic_atom": 147}, {"order": "no moments", "energy_meV_per_magnetic_atom": 167}]}, "structure": {"cell": {"a": 6.936}, "sites": [["Zr", "8c", 0.25, 0.25, 0.25], ["Ti", "4a", 0, 0, 0], ["Nb", "4b", 0.5, 0.5, 0.5]], "relaxed_in": "r²SCAN", "starting_structure": "a calculated one from the Alexandria database"}, "ground_state": {"method": "r²SCAN", "program": "dft", "energy_above_hull_meV_per_atom": 78}, "notes_on_the_results": {"notes": ["By their coarse meshes of k-points, the list's energies can be several meV off.", "Spins are opposed in all of the Nb–Ti pairs at 3.47 Å and in none of the Nb–Nb pairs at 4.90 Å.", "This is the lowest state found from eight collinear starts. The list's distances and energies, per Ti or Nb atom, are from rougher runs with fewer k-points, on the structure relaxed from parallel spins. Some spins of a parallel start turned over by themselves, so there is no relaxed parallel state to compare with."]}}